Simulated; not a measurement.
{"formula": "Na2SrMnI6", "space_group": "R3", "property": "magnetic ground state among collinear orders", "method": {"name": "r²SCAN+U+rVV10 (U = 1.7 eV on Mn)", "program": "dft", "known_error": "On oxides and halides with a U in our tests, it told rightly whether a magnet has a net moment or is an antiferromagnet in 158 of 184, missed measured ordered moments by 0.3 μB on average, and gave an order to 10 of 11 that really have none. Its competing phases and elements may have used any of our builds. Put on one zero, their energies agreed within 0.13 meV per atom in nine of ten, but about one magnetic run in fifty ended in another state."}, "notes": ["The moments are spins alone, and a site's is that within a sphere whose radius is about 0.4 of its atom's shortest bond.", "The values with spin–orbit coupling rest on a further run, with no atom moved and the spins started along c. All the others leave it out.", "In our tests on five chlorides and bromides, the gap in r²SCAN with a U was up to 1.5 eV too narrow.", "With spin–orbit coupling a gap in r²SCAN+U+rVV10 is usually too narrow, so it needn't be nearer the real one than the gap without."], "caution": "Some of these results are doubtful; see the notes after them.", "structure": {"cell": {"a": 7.802, "c": 21.355}, "sites": [["Na", "3a", 0, 0, 0], ["Na", "3a", 0, 0, 0.4944], ["Sr", "3a", 0, 0, 0.1869], ["Mn", "3a", 0, 0, 0.6834], ["I", "9b", 0.0108, 0.3599, 0.4243], ["I", "9b", 0.0323, 0.6642, 0.2655]], "relaxed_in": "r²SCAN+U+rVV10 (U = 1.7 eV on Mn)", "starting_structure": "a calculated one from the Alexandria database"}, "values": {"magnetic_order": "antiferromagnetic", "kind_of_order_is_decided_in_this_method": false, "net_moment_μB_per_formula_unit": 0.0, "site_moments_μB": {"Mn": [4.65, -4.65]}, "with_spin_orbit": {"sizes_of_spin_moments_μB": {"Mn": 4.65}}, "without_it_on_the_same_k_points": {"sizes_of_spin_moments_μB": {"Mn": 4.65}}, "list_of_orders": [{"order": "the ground state's order (spins opposed in none of the Mn–Mn pairs at 7.80 Å and all at 8.42 Å)", "energy_meV_per_magnetic_atom": -0.6}, {"order": "spins opposed in 2/3 of the Mn–Mn pairs at 7.80 Å and 1/3 at 8.42 Å", "energy_meV_per_magnetic_atom": -0.5}, {"order": "spins opposed in 2/3 of the Mn–Mn pairs at 7.80 Å and 2/3 at 8.42 Å", "energy_meV_per_magnetic_atom": -0.4}, {"order": "parallel spins", "energy_meV_per_magnetic_atom": 0}]}, "ground_state": {"method": "r²SCAN+U+rVV10", "program": "dft", "energy_above_hull_meV_per_atom": 48}, "notes_on_the_results": {"notes": ["By their coarse meshes of k-points, the list's energies can be several meV off.", "The magnetic order is undecided, since the lowest states are too close to rank with confidence. One of them has a net moment of 5.0 μB per formula unit, and the values are for another. Spins are parallel out to 7.80 Å, and opposed in all of the Mn–Mn pairs at 8.42 Å and in all at 11.48 Å. The spins form alternating (001) layers, 7.1 Å apart. With its spins parallel, the net moment is 5.00 μB per formula unit, which counts the spin outside the spheres too. The spins lie 7.8 Å or more apart and hardly couple, so they would be paramagnetic at all but the lowest temperatures.", "This is the lowest state found from four collinear starts. The list's distances and energies, per Mn, are from rougher runs with fewer k-points, on the structure relaxed from parallel spins. With the full k-points, and relaxed only where that promised a gain, this state lies 0.5 meV per Mn below parallel spins. Relaxing this order promised next to no gain, so its structure is the one to which the parallel start relaxed. The gap depends on the order: in r²SCAN+U+rVV10 and on the same k-points, another state, with a net moment of 5.0 μB per formula unit, has a gap that is 0.06 eV narrower.", "The ground state's band edges weren't searched for again with spin–orbit coupling, so its gap with that may be too wide."]}}